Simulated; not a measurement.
{"formula": "CuInVO5", "space_group": "P2_1/c", "property": "effective masses", "method": {"name": "r²SCAN without spin–orbit coupling or phonons, as the bare bands' conductivity masses, averaged over each edge's carriers at 300 K", "program": "The DFT code and BoltzTraP2 26.3.1"}, "notes": ["A carrier's mass is the harmonic mean over directions.", "The distance to the next band is the least at one k-point, among the states within 0.1 eV of the edge.", "Spin–orbit coupling on its heavy atoms can change the masses markedly.", "The moments are held in their order, which a real crystal may have lost at 300 K. Another order, even of nearly the same energy, can halve or double a heavy mass.", "Values are capped at 50 mₑ. A heavier mass is only rough, and the interpolation's noise can make it far too light.", "Coordinates of k are in the reciprocal axes of the conventional cell.", "The remaining notes are on the crystal's structure and ground state.", "r²SCAN can choose the wrong magnetic order, or give one to a crystal that really has none."], "caution": "Some of these results are doubtful; see the notes after them.", "values": {"electron_mass_mₑ": "over 50", "electron_masses_by_direction_mₑ": {"along a": 49, "along b": "over 50", "normal to the ab plane": "over 50"}, "electron_density_of_states_mass_mₑ": 18, "effective_density_of_conduction_states_at_300_K_per_cm3": 1.9e+21, "conduction_bottom_at": "Γ", "distance_to_the_next_conduction_band_of_its_spin_eV": 0.0, "hole_mass_mₑ": 12, "hole_masses_by_direction_mₑ": {"along b": 4.5, "at 8° from c": "over 50", "at 8° from the normal to the bc plane": "over 50"}, "hole_density_of_states_mass_mₑ": 7.4, "effective_density_of_valence_states_at_300_K_per_cm3": 5.1e+20, "valence_top_at": "zone-boundary point k = (0.5, 0, 0)", "distance_to_the_next_valence_band_of_its_spin_eV": 0.01}, "structure": {"cell": {"a": 8.783, "b": 6.163, "c": 15.288, "beta": 106.54}, "sites": [["Cu", "4e", 0.0669, 0.1461, 0.4333], ["Cu", "4e", 0.2859, 0.1121, 0.8363], ["In", "4e", 0.2971, 0.6111, 0.8483], ["In", "4e", 0.3755, 0.1202, 0.0455], ["V", "4e", 0.0695, 0.152, 0.1474], ["V", "4e", 0.323, 0.6259, 0.1464], ["O", "4e", 0.0285, 0.0754, 0.8509], ["O", "4e", 0.056, 0.6277, 0.8571], ["O", "4e", 0.1381, 0.1557, 0.0518], ["O", "4e", 0.1492, 0.6165, 0.0634], ["O", "4e", 0.231, 0.1522, 0.2472], ["O", "4e", 0.2803, 0.6241, 0.2511], ["O", "4e", 0.2857, 0.1695, 0.4295], ["O", "4e", 0.3712, 0.6054, 0.4334], ["O", "4e", 0.4177, 0.6396, 0.6415], ["O", "4e", 0.4467, 0.0893, 0.6335]], "relaxed_in": "r²SCAN", "starting_structure": "a calculated one from the Materials Project"}, "ground_state": {"method": "r²SCAN", "program": "dft", "energy_above_hull_meV_per_atom": 9, "magnetic_order": "antiferromagnetic"}, "notes_on_the_results": {"notes": ["Electrons, whose edge lies at Γ: 49.1 mₑ along a, 51 along b and 630 normal to the ab plane, with a harmonic mean of 72. Their density-of-states mass, with all bands and valleys, is 18.1 mₑ. At the edge's own wavevector, the next band of its spin lies 0.06 eV higher. Among the states within 0.1 eV of the edge, that vertical distance falls to zero.", "The valence band comes within 0.02 eV of its top at Γ too.", "Holes, whose edge lies at the zone-boundary point k = (0.5, 0, 0): 4.50 mₑ along b, 54 at 8° from c and 170 at 8° from the normal to the bc plane, with a harmonic mean of 12.2. Their band comes within 0.02 eV of that edge at Γ, where the gap counts as direct. Their density-of-states mass, with all bands and valleys, is 7.40 mₑ. At the edge's own wavevector, the next band of its spin lies 0.11 eV lower. Among the states within 0.1 eV of the edge, that vertical distance falls to about 0.01 eV.", "The gap of these bands, 1.22 eV, is well under HSE06's, 3.48, but HSE06 can overstate the gaps of such compounds, so either may be the nearer.", "The remaining notes are on the crystal's structure and ground state.", "Without a U, the gap in r²SCAN of a compound with moments on an open d shell can be several times too narrow."], "on_the_method": {"known_error": "We have no test on magnets or on bands as narrow as its electrons' and holes', whose masses depend strongly on the functional, and whose real carriers often hop as small polarons."}}, "run_times": {"this_property": ["r²SCAN single point with band energies, 6 runs (64 atoms, 48 k-points, spin-polarised): from 2.7 min (bands at 28 k-points) to 9.6 min (bands at 160 k-points) on 16 vCPUs (AMD EPYC), summing to 40 min.", "BoltzTraP2, band interpolation and Boltzmann transport (64 atoms, 20 bands, 59 irreducible k-points): 4 s on 4 vCPUs (AMD EPYC).", "Together these used 11 vCPU-hours."]}}